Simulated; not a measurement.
{"material": "amorphous SiO₂/largely crystalline HfO₂ with an oxide layer of 75% B and 25% Sm", "family": "dipole layers between amorphous silica and largely crystalline hafnia", "design": {"dopant": "Sm", "codopant": "B", "share": 75}, "added_cations_1e14_per_cm2": {"B": 5.44, "Sm": 1.81}, "method": "Learned potentials made this structure. NEP89 quenched the two films, and PET-MAD relaxed them, and then, with every mass set to 25 u, melted the middle of the stack at 5000 K, held it at 3200 K for 4.5 ps, cooled it to 1400 K in 9 ps and then to 100 K, and relaxed it. r²SCAN in our DFT code at 500 eV (PAW, Γ point, dipole correction) then relaxed it for up to 12 steps, towards 0.12 eV/Å. Atoms tagged 0 stayed where the potentials put them, and those tagged 2 moved as one body. The undoped stacks' and crystalline oxides' values were calculated beforehand in our DFT code, with the same PAW files. A threshold shift is the vacuum step of a blank, which is the same stack with a layer of HfO₂, less this stack's. The learned potential is poor for open 4f shells, so it melted Y in place of Sm, and only the DFT relaxation tells the two apart. There Sm is trivalent, with its 4f electrons held in the core, so their levels are left out of the gap.", "check_against_measurements": "This method missed its check: for six elements, differences between mean shifts were 0.32 V off, where 0.25 was allowed and predicting no change gives 0.44. That supports a large change's direction, and not its size. The other quantities are unchecked. No measured shift was compared for B. No measured shift was compared for Sm.", "limits": "There is no silicon channel, gate metal or fixed charge, and the layer was put at the interface by hand. The potentials have no explicit long-range electrostatics. PET-MAD's energies favour large dipoles more than r²SCAN's do, so it probably exaggerates differences between layers. The slab's free faces can set its gap. The melt's height is fixed by an assumed volume for each oxide, which the added thickness mostly repeats.", "note": "This is one small glass. Its step scatters from glass to glass by 0.6 to 1.2 V, depending on the layer, so only the mean of many is a prediction. A state's shares are as our DFT code divides it among the atoms, and another division would give other shares.", "caution": "Some of these results are doubtful; see the notes after them.", "zero_of_the_shifts": "The blank only adds HfO₂ to HfO₂, which should shift nothing, yet its vacuum step lies 0.26 ± 0.05 V from that of the stack with no layer, for an unknown cause. So the zero of these shifts is unsure by about that much, and those from the blank were mostly more negative than the measured ones. This layer's mean shift is negative from the blank and positive from the stack with no layer, so the calculation doesn't show which way it moves a threshold.", "threshold_shift_of_all_cells_V": {"mean": -0.208, "standard_error": 0.078, "cells": 127, "mean_from_the_stack_with_no_layer": 0.052}, "r2SCAN": {"vacuum_step_hafnia_less_silica_eV": -0.878, "slab_gap_eV": 4.103, "highest_filled_state_shares": {"O": 0.96, "Si": 0.0, "Hf": 0.04, "B": 0.0, "Sm": 0.0}, "lowest_empty_state_shares": {"O": 0.46, "Si": 0.0, "Hf": 0.54, "B": 0.0, "Sm": 0.0}, "threshold_shift_V": -0.511, "largest_force_left_eV_per_angstrom": 0.144, "dopants": {"B": {"effective_coordination_number": 3.1, "oxygen_bond_angstrom": 1.389, "share_of_its_oxygens_on_Si": 0.37, "share_of_its_oxygens_on_Hf": 0.63}, "Sm": {"effective_coordination_number": 5.46, "oxygen_bond_angstrom": 2.333, "share_of_its_oxygens_on_Si": 0.58, "share_of_its_oxygens_on_Hf": 0.58}}, "Si_O_Si_bridges": 41, "oxygens_on_one_Si": 15, "O_O_bonds": 0}, "structure_from_the_learned_potentials": {"cell_angstrom": [10.5, 10.5, 29.0], "elements": "O O O Si O O Si Si O O O O O O Si O O Si Si O O O Si O O Si Si Si Si O O O Si Si O O O O O O O O O Si O Si O O O O O O Si Si Si O Si O Si O Si O O Si O Si Si O O O O O O O Hf O O O Hf O O O Hf O O O O Hf Hf Hf O Hf Hf Hf O Hf Hf O Hf O Hf Hf O O O Hf Hf O O O O O Hf O O O Hf O O O Hf Hf O Hf O Hf Hf O O O O O O O O O Hf O O O O O O O O O O O B O O O Sm O B B O B Sm B B O O O", "tags": "00101011101100111000011000001111010101111000110011001100011111110000110021212221121112122211212111211121221221111212221222212111111222112222121211111111111111111111", "positions_angstrom": [[1.993, 1.491, 8.974], [4.124, 2.274, 7.577], [8.025, 8.441, 10.394], [9.264, 4.665, 6.053], [10.433, 1.689, 11.18], [5.684, 2.677, 5.546], [7.555, 9.814, 9.647], [3.737, 3.913, 11.326], [8.187, 0.595, 10.377], [8.797, 4.752, 7.608], [7.689, 0.074, 13.78], [0.835, 5.82, 9.988], [2.145, 7.383, 8.037], [10.11, 0.345, 8.73], [6.479, 5.39, 10.954], [8.452, 2.35, 12.8], [3.545, 3.535, 9.789], [0.971, 0.713, 7.967], [4.201, 2.12, 5.972], [4.209, 0.537, 5.609], [8.827, 8.846, 6.063], [3.806, 2.607, 12.321], [9.464, 1.449, 9.892], [0.707, 1.694, 6.684], [6.186, 9.282, 6.042], [2.077, 8.446, 6.805], [9.853, 7.606, 6.372], [4.667, 9.713, 6.43], [4.522, 1.128, 12.137], [5.884, 9.147, 14.834], [7.587, 5.34, 12.083], [6.856, 4.606, 9.546], [0.854, 7.152, 9.002], [10.06, 2.534, 12.543], [7.365, 2.613, 7.677], [5.084, 4.739, 11.508], [4.688, 10.034, 8.019], [3.401, 9.024, 10.133], [2.367, 4.527, 11.92], [0.912, 8.36, 10.126], [3.926, 0.434, 13.495], [10.065, 7.369, 7.999], [2.804, 2.816, 5.398], [7.881, 3.848, 8.594], [4.144, 0.82, 10.583], [7.177, 1.543, 13.312], [1.689, 9.894, 7.409], [1.978, 3.761, 7.675], [2.756, 6.923, 11.35], [6.188, 6.936, 10.575], [3.549, 8.567, 6.129], [7.71, 10.076, 8.066], [4.511, 10.042, 9.628], [1.528, 5.85, 11.497], [2.926, 2.761, 8.544], [8.186, 3.61, 5.38], [1.425, 3.113, 6.29], [6.001, 9.677, 10.06], [1.136, 10.291, 16.799], [0.665, 1.066, 16.0], [7.047, 9.071, 13.743], [0.52, 1.911, 13.755], [6.116, 1.248, 12.119], [2.241, 8.452, 11.08], [9.304, 6.249, 5.636], [7.235, 2.443, 6.054], [7.643, 9.903, 6.455], [7.726, 0.898, 5.764], [9.003, 2.946, 9.451], [10.28, 4.107, 12.474], [0.268, 4.088, 5.72], [0.856, 7.983, 5.821], [8.317, 4.778, 23.568], [6.717, 4.525, 15.362], [1.772, 3.026, 23.192], [4.532, 1.002, 19.713], [8.314, 1.279, 23.563], [0.301, 10.027, 21.806], [9.687, 8.276, 22.093], [4.247, 6.474, 17.403], [10.355, 1.2, 19.909], [0.299, 3.028, 21.804], [0.542, 5.055, 16.627], [7.351, 9.678, 18.791], [6.212, 2.444, 14.314], [3.024, 10.034, 21.608], [2.006, 2.863, 18.749], [1.773, 10.027, 23.194], [1.773, 6.525, 23.187], [7.024, 6.526, 23.195], [2.08, 0.125, 18.134], [3.5, 1.751, 18.111], [4.439, 8.278, 22.09], [5.466, 9.804, 19.136], [3.067, 8.278, 23.56], [8.725, 8.375, 18.262], [8.235, 3.567, 16.471], [4.454, 4.097, 14.794], [7.02, 3.026, 23.192], [10.459, 9.628, 17.736], [7.317, 5.371, 19.876], [0.212, 3.108, 19.465], [0.624, 1.277, 23.62], [9.935, 3.67, 17.712], [3.068, 4.776, 23.558], [9.687, 1.277, 22.092], [0.843, 9.811, 19.649], [5.876, 8.28, 23.62], [5.549, 3.025, 21.802], [7.053, 4.106, 18.352], [9.842, 8.56, 19.989], [9.381, 5.212, 15.613], [4.147, 9.859, 15.428], [3.026, 6.528, 21.604], [1.768, 7.874, 19.202], [5.552, 6.528, 21.806], [4.434, 1.276, 22.092], [0.626, 4.779, 23.618], [10.365, 7.842, 14.983], [8.275, 10.027, 21.609], [7.022, 10.027, 23.192], [9.685, 4.777, 22.093], [8.318, 8.277, 23.566], [3.985, 6.033, 15.573], [0.626, 8.274, 23.618], [3.647, 6.456, 19.302], [1.653, 7.854, 14.157], [1.094, 3.371, 15.572], [1.784, 5.625, 18.563], [1.912, 9.039, 12.556], [9.382, 4.681, 20.04], [8.274, 6.527, 21.61], [0.302, 6.526, 21.798], [5.875, 4.776, 23.617], [4.686, 9.871, 17.352], [2.018, 9.361, 15.741], [4.438, 4.776, 22.088], [5.873, 1.276, 23.618], [3.02, 3.022, 21.605], [3.066, 1.278, 23.568], [4.978, 5.156, 19.954], [8.271, 3.03, 21.608], [4.555, 8.181, 19.904], [5.554, 10.028, 21.799], [10.434, 6.819, 17.855], [6.861, 2.206, 17.113], [6.536, 8.502, 12.324], [0.712, 6.504, 12.767], [0.166, 2.183, 15.225], [3.691, 7.773, 14.654], [4.833, 3.203, 17.912], [7.532, 6.85, 18.781], [2.758, 2.421, 14.392], [3.541, 1.303, 16.055], [6.895, 7.986, 11.097], [6.171, 3.115, 17.851], [8.254, 7.967, 14.033], [9.049, 8.116, 15.182], [9.178, 5.677, 13.406], [5.814, 3.68, 14.811], [1.073, 6.839, 18.6], [8.453, 8.438, 16.313], [2.024, 5.979, 15.451], [9.288, 2.397, 15.379]]}, "structure_after_r2SCAN": {"cell_angstrom": [10.5, 10.5, 29.0], "elements": "O O O Si O O Si Si O O O O O O Si O O Si Si O O O Si O O Si Si Si Si O O O Si Si O O O O O O O O O Si O Si O O O O O O Si Si Si O Si O Si O Si O O Si O Si Si O O O O O O O Hf O O O Hf O O O Hf O O O O Hf Hf Hf O Hf Hf Hf O Hf Hf O Hf O Hf Hf O O O Hf Hf O O O O O Hf O O O Hf O O O Hf Hf O Hf O Hf Hf O O O O O O O O O Hf O O O O O O O O O O O B O O O Sm O B B O B Sm B B O O O", "tags": "00101011101100111000011000001111010101111000110011001100011111110000110021212221121112122211212111211121221221111212221222212111111222112222121211111111111111111111", "positions_angstrom": [[1.993, 1.491, 8.974], [4.124, 2.274, 7.577], [8.152, 8.464, 10.333], [9.264, 4.665, 6.053], [10.614, 1.805, 10.996], [5.684, 2.677, 5.546], [7.646, 9.842, 9.642], [3.749, 4.02, 11.255], [8.306, 0.591, 10.406], [8.797, 4.752, 7.608], [7.887, 0.218, 13.387], [0.79, 5.846, 10.007], [2.145, 7.383, 8.037], [10.11, 0.345, 8.73], [6.426, 5.48, 10.796], [8.714, 2.612, 12.609], [3.521, 3.603, 9.742], [0.971, 0.713, 7.967], [4.201, 2.12, 5.972], [4.209, 0.537, 5.609], [8.827, 8.846, 6.063], [4.062, 2.686, 12.141], [9.516, 1.482, 9.844], [0.707, 1.694, 6.684], [6.186, 9.282, 6.042], [2.077, 8.446, 6.805], [9.853, 7.606, 6.372], [4.667, 9.713, 6.43], [4.763, 1.211, 11.941], [6.286, 9.248, 14.732], [7.506, 5.34, 11.936], [6.788, 4.618, 9.448], [0.854, 7.152, 9.002], [10.318, 2.769, 12.27], [7.365, 2.613, 7.677], [4.984, 5.004, 11.359], [4.688, 10.034, 8.019], [3.588, 8.815, 10.15], [2.406, 4.477, 12.0], [0.991, 8.396, 10.075], [4.321, 0.503, 13.335], [10.065, 7.369, 7.999], [2.804, 2.816, 5.398], [7.881, 3.848, 8.594], [4.179, 0.758, 10.502], [7.421, 1.714, 12.968], [1.689, 9.894, 7.409], [1.978, 3.761, 7.675], [2.572, 6.839, 11.526], [6.268, 7.029, 10.382], [3.549, 8.567, 6.129], [7.71, 10.076, 8.066], [4.579, 9.944, 9.621], [1.277, 5.66, 11.623], [2.926, 2.761, 8.544], [8.186, 3.61, 5.38], [1.425, 3.113, 6.29], [6.095, 9.704, 10.073], [1.482, 10.355, 16.505], [1.11, 1.086, 15.558], [7.335, 9.188, 13.538], [0.805, 2.223, 13.458], [6.336, 1.488, 11.774], [2.311, 8.375, 11.038], [9.304, 6.249, 5.636], [7.235, 2.443, 6.054], [7.643, 9.903, 6.455], [7.726, 0.898, 5.764], [8.976, 2.97, 9.472], [10.47, 4.384, 12.025], [0.268, 4.088, 5.72], [0.856, 7.983, 5.821], [8.744, 4.728, 23.287], [7.306, 4.595, 14.906], [2.2, 2.976, 22.911], [4.944, 1.028, 19.534], [8.742, 1.229, 23.283], [0.728, 9.977, 21.526], [10.115, 8.226, 21.812], [4.683, 6.598, 17.138], [10.728, 1.173, 19.651], [0.726, 2.978, 21.524], [0.933, 5.11, 16.472], [7.727, 9.659, 18.561], [6.461, 2.562, 14.005], [3.451, 9.984, 21.328], [2.406, 2.902, 18.512], [2.201, 9.977, 22.913], [2.201, 6.475, 22.907], [7.451, 6.476, 22.915], [2.384, 0.237, 17.865], [3.912, 1.746, 17.931], [4.867, 8.228, 21.81], [5.862, 9.815, 18.961], [3.495, 8.228, 23.279], [9.104, 8.379, 18.004], [8.644, 3.623, 16.284], [4.935, 4.322, 14.601], [7.447, 2.976, 22.912], [10.791, 9.71, 17.448], [7.714, 5.358, 19.633], [0.607, 3.068, 19.227], [1.052, 1.227, 23.339], [10.337, 3.653, 17.49], [3.495, 4.726, 23.278], [10.114, 1.227, 21.812], [1.222, 9.816, 19.36], [6.304, 8.23, 23.34], [5.977, 2.975, 21.522], [7.453, 4.069, 18.111], [10.252, 8.538, 19.707], [9.734, 5.318, 15.548], [4.51, 9.938, 15.257], [3.453, 6.478, 21.324], [2.211, 7.938, 18.924], [5.979, 6.478, 21.525], [4.862, 1.226, 21.812], [1.054, 4.729, 23.337], [10.736, 8.351, 14.858], [8.702, 9.977, 21.328], [7.45, 9.977, 22.912], [10.113, 4.727, 21.812], [8.745, 8.227, 23.285], [4.33, 6.21, 15.315], [1.054, 8.224, 23.338], [4.08, 6.45, 19.028], [1.917, 7.907, 13.948], [1.405, 3.449, 15.389], [2.202, 5.683, 18.278], [2.078, 9.167, 12.433], [9.796, 4.66, 19.772], [8.701, 6.477, 21.329], [0.729, 6.476, 21.518], [6.302, 4.726, 23.336], [5.018, 9.957, 17.219], [2.458, 9.4, 15.577], [4.866, 4.726, 21.808], [6.301, 1.226, 23.338], [3.448, 2.972, 21.325], [3.493, 1.228, 23.288], [5.405, 5.148, 19.664], [8.699, 2.98, 21.328], [4.998, 8.145, 19.652], [5.981, 9.978, 21.519], [10.852, 6.907, 17.618], [7.156, 2.297, 16.706], [6.681, 8.438, 12.259], [0.643, 6.539, 12.904], [0.508, 2.278, 14.954], [4.039, 7.9, 14.38], [5.195, 3.239, 17.702], [7.96, 6.806, 18.512], [3.146, 2.564, 14.257], [3.971, 1.37, 15.889], [7.003, 8.006, 10.992], [6.523, 3.148, 17.552], [8.64, 8.183, 13.774], [9.402, 8.364, 14.96], [9.025, 5.731, 13.391], [6.249, 3.829, 14.492], [1.509, 6.914, 18.331], [8.704, 8.437, 16.083], [2.382, 6.053, 15.251], [9.64, 2.422, 15.18]]}, "notes_on_the_results": {"known_limit": "Where our DFT code holds a lanthanide's 4f shell in the core, it uses pslibrary's PAW files with an added f projector. That projector was set by agreement with VASP, so a repeat in VASP isn't wholly independent. "}, "run_times": ["melt and quench of 2 cells with the learned potential PET-MAD, 64 runs (164 atoms): 2,184 to 7,458 s each on 4 vCPUs (AMD EPYC, Intel Xeon).", "r²SCAN relaxation in our DFT code, 128 runs (164 atoms): 127 to 865 s each on 16 vCPUs (AMD EPYC, Intel Xeon).", "HSE06 single point in our DFT code, 4 runs (164 atoms): 640 to 742 s each on 16 vCPUs (AMD EPYC, Intel Xeon)."]}